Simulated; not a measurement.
{"material": "amorphous SiO₂/largely crystalline HfO₂ with an oxide layer of 50% Ti and 50% U", "family": "dipole layers between amorphous silica and largely crystalline hafnia", "design": {"dopant": "U", "codopant": "Ti", "share": 50}, "added_cations_1e14_per_cm2": {"Ti": 3.63, "U": 3.63}, "method": "Learned potentials made this structure. NEP89 quenched the two films, and PET-MAD relaxed them, and then, with every mass set to 25 u, melted the middle of the stack at 5000 K, held it at 3200 K for 4.5 ps, cooled it to 1400 K in 9 ps and then to 100 K, and relaxed it. r²SCAN at 500 eV (PAW, Γ point, dipole correction) then relaxed it for up to 12 steps, towards 0.12 eV/Å. Atoms tagged 0 stayed where the potentials put them, and those tagged 2 moved as one body. The undoped stacks' and crystalline oxides' values were calculated beforehand in the DFT code, with the same PAW files. A threshold shift is the vacuum step of a blank, which is the same stack with a layer of HfO₂, less this stack's.", "check_against_measurements": "This method missed its check: for six elements, differences between mean shifts were 0.32 V off, where 0.25 was allowed and predicting no change gives 0.44. That supports a large change's direction, and not its size. The other quantities are unchecked. Measured with Ti alone, in other stacks: about +0.25 V for 1 nm of its oxide (Maeng et al., Applied Physics Letters 96, 082905, 2010). No measured shift was compared for U.", "limits": "There is no silicon channel, gate metal or fixed charge, and the layer was put at the interface by hand. The potentials have no explicit long-range electrostatics. PET-MAD's energies favour large dipoles more than r²SCAN's do, so it probably exaggerates differences between layers. The slab's free faces can set its gap. The melt's height is fixed by an assumed volume for each oxide, which the added thickness mostly repeats.", "note": "This is one small glass. Its step scatters from glass to glass by 0.6 to 1.2 V, depending on the layer, so only the mean of many is a prediction. A state's shares are as the DFT code divides it among the atoms, and another division would give other shares.", "zero_of_the_shifts": "The blank only adds HfO₂ to HfO₂, which should shift nothing, yet its vacuum step lies 0.26 ± 0.05 V from that of the stack with no layer, for an unknown cause. So the zero of these shifts is unsure by about that much, and those from the blank were mostly more negative than the measured ones. This layer's mean shift is negative from the blank and positive from the stack with no layer, so the calculation doesn't show which way it moves a threshold.", "threshold_shift_of_all_cells_V": {"mean": -0.193, "standard_error": 0.068, "cells": 116, "mean_from_the_stack_with_no_layer": 0.072}, "r2SCAN": {"vacuum_step_hafnia_less_silica_eV": -2.075, "slab_gap_eV": 1.531, "highest_filled_state_shares": {"O": 0.76, "Si": 0.01, "Hf": 0.0, "U": 0.22, "Ti": 0.01}, "lowest_empty_state_shares": {"O": 0.09, "Si": 0.0, "Hf": 0.0, "U": 0.91, "Ti": 0.0}, "threshold_shift_V": 0.453, "largest_force_left_eV_per_angstrom": 0.089, "dopants": {"Ti": {"effective_coordination_number": 4.06, "oxygen_bond_angstrom": 1.834, "share_of_its_oxygens_on_Si": 0.43, "share_of_its_oxygens_on_Hf": 0.29}, "U": {"effective_coordination_number": 3.78, "oxygen_bond_angstrom": 1.966, "share_of_its_oxygens_on_Si": 0.33, "share_of_its_oxygens_on_Hf": 0.28}}, "Si_O_Si_bridges": 41, "oxygens_on_one_Si": 15, "O_O_bonds": 0}, "structure_from_the_learned_potentials": {"cell_angstrom": [10.5, 10.5, 30.0], "elements": "O Si O Si O O O Si Si Si Si O O O O O O O Si O O O O O O O O Si Si O O O Si Si Si Si O O O O O Si O Si Si O O Si O O O Si Si Si O O Si O O O O O O O O O O Si Si O O Si O O O O Hf O Hf O Hf O O O O O O O Hf O O O O Hf O Hf Hf Hf Hf Hf O O O O O O O O Hf Hf O O O O O O O O Hf Hf O O Hf O Hf O O Hf O Hf O Hf O O Hf O Hf O Hf Hf O Hf O O O U O O O O O O Ti O O O Ti O O Ti O O O Ti U O U O O O U O", "tags": "1110001101110111100011001101110100101100111100011110000000010000010000011221121111111212211212212211222212111121112221121222222221121121221211221111111111111111111111111111", "positions_angstrom": [[0.843, 9.582, 12.016], [3.296, 1.605, 12.204], [6.701, 2.547, 10.025], [8.991, 2.382, 6.52], [5.299, 9.043, 7.419], [9.316, 6.219, 5.434], [3.601, 0.286, 13.166], [1.204, 8.558, 10.674], [4.609, 7.704, 8.002], [0.727, 5.437, 10.476], [6.176, 2.679, 11.54], [1.811, 9.544, 9.526], [9.418, 9.768, 7.781], [4.179, 8.608, 14.226], [6.995, 5.585, 9.903], [2.857, 8.296, 11.662], [4.35, 5.092, 9.759], [3.86, 3.095, 8.307], [1.38, 1.75, 6.879], [6.755, 5.609, 5.426], [2.562, 2.76, 13.056], [4.526, 7.9, 9.58], [10.026, 8.776, 5.433], [5.055, 3.831, 6.168], [5.917, 4.241, 11.821], [1.347, 0.261, 14.585], [8.08, 2.36, 7.874], [4.394, 7.996, 11.177], [7.223, 4.153, 17.583], [2.355, 5.348, 14.534], [10.437, 7.407, 7.632], [0.711, 4.982, 12.048], [5.292, 5.45, 6.1], [2.692, 6.386, 6.451], [2.45, 0.512, 9.438], [8.342, 5.941, 9.06], [5.125, 6.639, 11.671], [9.709, 5.44, 9.838], [0.071, 2.704, 6.792], [8.96, 0.892, 5.815], [1.807, 4.393, 9.791], [4.9, 9.747, 13.309], [8.738, 0.93, 10.106], [2.4, 6.199, 15.902], [9.948, 10.167, 6.283], [8.339, 5.241, 7.619], [8.464, 3.611, 5.601], [7.581, 1.5, 9.153], [1.34, 6.93, 10.371], [1.49, 1.043, 19.486], [4.743, 1.972, 11.66], [4.161, 2.634, 6.785], [5.199, 0.071, 7.934], [8.218, 5.172, 6.0], [0.951, 0.298, 6.281], [2.693, 2.35, 6.113], [10.4, 7.28, 6.001], [2.547, 5.174, 7.544], [3.906, 0.121, 8.912], [10.125, 8.667, 10.113], [8.208, 7.57, 8.9], [5.4, 6.366, 7.467], [3.919, 6.022, 5.417], [6.625, 0.3, 8.642], [1.715, 1.569, 8.442], [2.435, 1.183, 10.91], [4.995, 1.237, 6.808], [9.597, 8.398, 8.631], [3.162, 4.442, 8.872], [3.12, 7.67, 7.345], [1.366, 6.71, 5.599], [5.622, 5.403, 10.74], [6.402, 8.471, 16.334], [1.767, 9.693, 24.579], [1.768, 6.195, 24.583], [0.342, 4.336, 18.948], [9.418, 4.522, 20.449], [1.766, 2.692, 24.58], [4.0, 7.949, 20.338], [8.203, 6.395, 20.667], [3.35, 0.954, 20.657], [0.117, 7.754, 19.083], [2.684, 2.889, 20.594], [8.038, 2.07, 20.082], [5.343, 2.627, 20.945], [4.172, 4.445, 22.57], [4.021, 6.285, 16.364], [9.422, 4.45, 22.568], [2.918, 7.944, 24.155], [5.273, 9.81, 20.96], [0.12, 9.632, 20.958], [9.426, 7.943, 22.57], [5.226, 7.809, 18.747], [2.915, 0.943, 24.152], [6.693, 0.946, 22.766], [6.797, 6.478, 19.149], [0.332, 9.693, 23.05], [5.583, 6.194, 23.054], [9.107, 8.202, 20.439], [6.465, 0.844, 20.127], [9.419, 0.949, 22.567], [1.447, 4.445, 22.765], [9.458, 9.697, 24.518], [9.456, 2.697, 24.519], [5.461, 6.052, 20.735], [9.46, 6.195, 24.525], [3.084, 4.473, 18.727], [1.436, 5.778, 17.08], [5.016, 1.58, 17.138], [1.748, 2.949, 18.664], [6.697, 4.446, 22.764], [9.74, 10.356, 18.612], [10.429, 2.752, 20.971], [9.393, 8.854, 16.172], [4.168, 0.944, 22.569], [7.019, 6.194, 24.582], [4.209, 9.696, 24.527], [5.726, 2.116, 15.3], [1.482, 6.162, 19.106], [8.164, 0.945, 24.151], [0.241, 5.995, 20.901], [4.209, 6.192, 24.523], [8.168, 7.944, 24.154], [1.452, 7.944, 22.764], [2.915, 4.442, 24.154], [7.016, 2.697, 24.581], [6.699, 7.943, 22.765], [5.579, 2.696, 23.053], [7.018, 9.693, 24.58], [9.62, 0.939, 20.402], [8.053, 0.945, 16.07], [5.58, 9.694, 23.054], [0.229, 3.672, 14.74], [4.502, 1.05, 19.09], [0.33, 2.695, 23.05], [2.706, 9.536, 20.548], [8.166, 4.445, 24.153], [1.444, 0.944, 22.763], [1.244, 9.445, 19.051], [0.332, 6.196, 23.054], [0.765, 7.443, 13.581], [4.088, 4.392, 20.47], [4.174, 7.95, 22.572], [4.206, 2.694, 24.522], [7.188, 1.982, 12.584], [1.803, 8.89, 13.785], [0.394, 2.035, 16.936], [8.6, 9.92, 12.658], [6.69, 0.203, 18.169], [6.122, 3.018, 17.924], [6.472, 5.574, 17.386], [10.469, 2.292, 11.796], [7.071, 1.341, 14.434], [3.027, 2.151, 17.035], [7.972, 4.582, 18.993], [5.259, 9.217, 11.825], [1.745, 0.962, 16.251], [2.282, 7.851, 15.697], [9.043, 1.832, 14.143], [1.427, 4.16, 13.484], [2.665, 7.895, 18.654], [8.3, 3.724, 16.447], [2.934, 6.192, 20.602], [9.557, 2.657, 15.674], [4.477, 8.231, 16.557], [1.678, 10.032, 17.187], [8.16, 9.674, 17.198], [8.02, 9.997, 20.656], [7.946, 8.06, 18.715], [4.321, 10.193, 16.529], [9.492, 0.838, 12.088], [6.211, 10.297, 14.041]]}, "structure_after_r2SCAN": {"cell_angstrom": [10.5, 10.5, 30.0], "elements": "O Si O Si O O O Si Si Si Si O O O O O O O Si O O O O O O O O Si Si O O O Si Si Si Si O O O O O Si O Si Si O O Si O O O Si Si Si O O Si O O O O O O O O O O Si Si O O Si O O O O Hf O Hf O Hf O O O O O O O Hf O O O O Hf O Hf Hf Hf Hf Hf O O O O O O O O Hf Hf O O O O O O O O Hf Hf O O Hf O Hf O O Hf O Hf O Hf O O Hf O Hf O Hf Hf O Hf O O O U O O O O O O Ti O O O Ti O O Ti O O O Ti U O U O O O U O", "tags": "1110001101110111100011001101110100101100111100011110000000010000010000011221121111111212211212212211222212111121112221121222222221121121221211221111111111111111111111111111", "positions_angstrom": [[0.87, 9.494, 12.012], [3.297, 1.495, 12.214], [6.667, 2.518, 10.029], [8.991, 2.382, 6.52], [5.299, 9.043, 7.419], [9.316, 6.219, 5.434], [3.6, 0.173, 13.19], [1.203, 8.514, 10.63], [4.609, 7.704, 8.002], [0.715, 5.4, 10.445], [6.163, 2.623, 11.549], [1.814, 9.514, 9.504], [9.418, 9.768, 7.781], [4.154, 8.452, 14.167], [7.004, 5.561, 9.913], [2.872, 8.214, 11.654], [4.346, 5.07, 9.78], [3.86, 3.095, 8.307], [1.38, 1.75, 6.879], [6.755, 5.609, 5.426], [2.555, 2.622, 13.091], [4.527, 7.866, 9.579], [10.026, 8.776, 5.433], [5.055, 3.831, 6.168], [5.914, 4.186, 11.835], [1.265, 0.089, 14.489], [8.08, 2.36, 7.874], [4.419, 7.93, 11.165], [7.138, 3.864, 17.546], [2.314, 5.178, 14.378], [10.437, 7.407, 7.632], [0.661, 4.927, 12.008], [5.292, 5.45, 6.1], [2.692, 6.386, 6.451], [2.445, 0.491, 9.42], [8.342, 5.941, 9.06], [5.144, 6.587, 11.683], [9.703, 5.425, 9.824], [0.071, 2.704, 6.792], [8.96, 0.892, 5.815], [1.802, 4.363, 9.778], [4.898, 9.626, 13.3], [8.744, 0.976, 10.123], [2.356, 5.968, 15.772], [9.948, 10.167, 6.283], [8.339, 5.241, 7.619], [8.464, 3.611, 5.601], [7.575, 1.503, 9.147], [1.333, 6.894, 10.349], [1.473, 0.758, 19.398], [4.74, 1.899, 11.694], [4.161, 2.634, 6.785], [5.199, 0.071, 7.934], [8.218, 5.172, 6.0], [0.951, 0.298, 6.281], [2.693, 2.35, 6.113], [10.4, 7.28, 6.001], [2.547, 5.174, 7.544], [3.906, 0.121, 8.912], [10.122, 8.662, 10.116], [8.208, 7.57, 8.9], [5.4, 6.366, 7.467], [3.919, 6.022, 5.417], [6.625, 0.3, 8.642], [1.715, 1.569, 8.442], [2.433, 1.105, 10.919], [4.995, 1.237, 6.808], [9.597, 8.398, 8.631], [3.162, 4.442, 8.872], [3.12, 7.67, 7.345], [1.366, 6.71, 5.599], [5.636, 5.35, 10.745], [6.342, 8.157, 16.221], [1.761, 9.4, 24.466], [1.762, 5.903, 24.471], [0.324, 4.091, 18.837], [9.418, 4.249, 20.345], [1.76, 2.4, 24.467], [4.001, 7.686, 20.234], [8.208, 6.119, 20.569], [3.309, 0.66, 20.572], [0.143, 7.478, 18.979], [2.681, 2.616, 20.506], [8.028, 1.778, 19.96], [5.346, 2.34, 20.839], [4.166, 4.153, 22.457], [3.979, 6.053, 16.244], [9.416, 4.158, 22.456], [2.912, 7.651, 24.042], [5.26, 9.512, 20.848], [0.116, 9.352, 20.844], [9.42, 7.65, 22.458], [5.246, 7.559, 18.654], [2.908, 0.651, 24.04], [6.687, 0.653, 22.654], [6.798, 6.201, 19.068], [0.326, 9.401, 22.937], [5.577, 5.902, 22.942], [9.122, 7.921, 20.326], [6.449, 0.566, 20.015], [9.413, 0.657, 22.454], [1.441, 4.153, 22.652], [9.452, 9.405, 24.405], [9.45, 2.405, 24.407], [5.462, 5.768, 20.634], [9.454, 5.902, 24.413], [3.068, 4.178, 18.623], [1.423, 5.523, 16.96], [4.969, 1.321, 17.082], [1.716, 2.681, 18.607], [6.691, 4.154, 22.651], [9.739, 10.052, 18.497], [10.438, 2.469, 20.838], [9.356, 8.534, 16.106], [4.162, 0.652, 22.457], [7.013, 5.902, 24.47], [4.203, 9.403, 24.415], [5.764, 1.91, 15.306], [1.488, 5.892, 18.992], [8.158, 0.653, 24.039], [0.242, 5.72, 20.793], [4.203, 5.9, 24.41], [8.162, 7.652, 24.041], [1.446, 7.652, 22.651], [2.909, 4.15, 24.041], [7.01, 2.404, 24.468], [6.693, 7.651, 22.653], [5.573, 2.404, 22.941], [7.012, 9.401, 24.468], [9.606, 0.656, 20.287], [8.136, 0.617, 15.963], [5.574, 9.401, 22.942], [0.179, 3.576, 14.717], [4.458, 0.759, 19.007], [0.323, 2.403, 22.938], [2.685, 9.239, 20.433], [8.16, 4.153, 24.04], [1.437, 0.652, 22.65], [1.241, 9.18, 18.913], [0.325, 5.903, 22.941], [0.732, 7.33, 13.466], [4.102, 4.094, 20.355], [4.168, 7.658, 22.46], [4.2, 2.402, 24.409], [7.175, 1.909, 12.591], [1.85, 8.709, 13.708], [0.357, 1.835, 16.884], [8.56, 9.879, 12.589], [6.646, -0.028, 18.033], [6.036, 2.751, 17.952], [6.384, 5.278, 17.341], [10.553, 2.228, 11.91], [7.092, 1.171, 14.391], [2.99, 1.88, 16.951], [7.953, 4.304, 18.907], [5.26, 9.168, 11.798], [1.674, 0.755, 16.156], [2.227, 7.615, 15.577], [9.047, 1.706, 14.099], [1.34, 3.983, 13.379], [2.696, 7.648, 18.489], [8.183, 3.433, 16.383], [2.943, 5.924, 20.463], [9.554, 2.513, 15.629], [4.444, 7.969, 16.536], [1.669, 9.797, 17.056], [8.128, 9.389, 17.104], [8.007, 9.705, 20.519], [7.969, 7.766, 18.589], [4.325, 9.916, 16.488], [9.547, 0.756, 12.076], [6.212, 10.129, 14.042]]}, "run_times": ["melt and quench of 2 cells with the learned potential PET-MAD, 64 runs (172 atoms): 2,239 to 7,518 s each on 4 vCPUs (AMD EPYC, Intel Xeon).", "r²SCAN relaxation, 127 runs (172 atoms): 419 to 7,161 s each on 16 vCPUs (AMD EPYC, Intel Xeon).", "HSE06 single point, 3 runs (172 atoms): 728 to 854 s each on 16 vCPUs (AMD EPYC)."]}